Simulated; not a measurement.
{"formula": "Zr2Ni9In", "space_group": "P4/mmm", "property": "magnetic ground state among collinear orders", "method": {"name": "r²SCAN", "program": "dft", "known_error": "On metals of V to Ni other than oxides and halides in our tests, it told rightly whether a magnet has a net moment or is an antiferromagnet in 82 of 96, made strong magnets' net moments 14% too large on average, and gave moments to 13 of 22 that have no magnetic order. Its competing phases and elements may have used any of our builds. Put on one zero, their energies agreed within 0.13 meV per atom in nine of ten, but about one magnetic run in fifty ended in another state."}, "notes": ["The moments are spins alone, and a site's is that within a sphere whose radius is about 0.4 of its atom's shortest bond.", "A label such as Ni1 counts that element's sites, in the structure's order.", "Moments that are too large can reverse the polarisation's sign, as they do in iron.", "In our tests r²SCAN made most magnetic metals' net moments too large, a few by over half. A weak moment can be several times too large, and even a large one may not be real."], "caution": "Some of these results are doubtful; see the notes after them.", "values": {"magnetic_order": "ferromagnetic", "kind_of_order_is_decided_in_this_method": false, "net_moment_μB_per_formula_unit": 0.37, "magnetisation_T": 0.028, "site_moments_μB": {"Ni1": 0.13, "Ni4": 0.08}, "spin_polarisation_at_fermi_level_percent": -63, "list_of_orders": [{"order": "parallel spins", "energy_meV_per_magnetic_atom": 0}, {"order": "no moments", "energy_meV_per_magnetic_atom": 0.5}]}, "structure": {"cell": {"a": 3.713, "c": 11.081}, "sites": [["Zr", "2g", 0, 0, 0.3308], ["Ni", "1c", 0.5, 0.5, 0], ["Ni", "2e", 0, 0.5, 0.5], ["Ni", "2h", 0.5, 0.5, 0.3325], ["Ni", "4i", 0, 0.5, 0.1664], ["In", "1a", 0, 0, 0]], "relaxed_in": "r²SCAN", "starting_structure": "a calculated one from the Alexandria database"}, "ground_state": {"method": "r²SCAN", "program": "dft", "energy_above_hull_meV_per_atom": 42}, "notes_on_the_results": {"notes": ["By their coarse meshes of k-points, the list's energies can be several meV off.", "The polarisation is averaged over about 0.1 eV, and is negative since it favours the minority spin.", "The magnetic order is undecided, since the lowest states are too close to rank with confidence. One of them has no moments, and the values are for another. DFT often gives a metal weak moments that the real one lacks, so this one's may not be real.", "No state is clearly lower than this one, of those found from seven collinear starts. The list's distances and energies, per magnetic atom, are from rougher runs with fewer k-points, on the structure relaxed from parallel spins. With the full k-points, and relaxed only where that promised a gain, the best other state lies 1.1 meV per magnetic atom higher. One rougher run, whose opposed spins are slight within the atomic spheres, ended 0.2 meV per magnetic atom above parallel spins, and isn't counted among the other states. The atoms that count as magnetic here are 5/9 of the Ni."]}}